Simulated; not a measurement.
{"formula": "InTa(PO4)2(SO4)", "space_group": "Cc", "property": "point defect", "of": {"defect": "interstitial Ta"}, "method": {"name": "HSE06 supercell at one k-point, with the atoms held where r²SCAN left them after a search in PBEsol, and corrected for its size", "program": "VASP 6.6.1, with our DFT code for the band gap and the permittivities, and pydefect 0.10.1 for the correction"}, "notes": ["Charges from +3 to −1 were calculated, in a supercell of 102 atoms whose images lie 9.4 Å apart. There, at one mean-value k-point, away from Γ, VASP relaxed 19 defect structures with PBEsol, and then, with r²SCAN, the best at each charge that the defect held. A relaxation stops, often at its first step in the second functional, once it is predicted to gain under 4 meV more in the first or 8 meV in the second, and that gain is counted. One that runs out of steps may have up to 50 meV left. The size correction (after Kumagai and Oba) uses a static permittivity of 7.8 to 9.2 by axis.", "Where Ta has a partly filled d or f shell, its levels are less sure, since its structures and spins come from semilocal functionals, and a hybrid too can misplace such a shell.", "Each charge's spin was chosen at a k-point that splits degenerate levels, and in PBEsol unless another came close there, so a higher one may be the true one. Only its likeliest places were calculated, so a lower one may have been missed. Only the nearest neighbours are listed, so longer bonds may be left out.", "In such a compound of Ta, HSE06's gap may be too wide as well as too narrow, and the levels' depths err with it.", "The remaining notes are on the crystal's structure and ground state.", "In a wide-gap oxide of Ti, V, Nb, Ta, Mo or W, the gap in r²SCAN is typically 0 to 15% below the measured edge of absorption, by our tests."], "caution": "Some of these results are doubtful; see the notes after them.", "structure": {"cell": {"a": 14.635, "b": 8.496, "c": 9.374, "beta": 121.42}, "sites": [["In", "4a", 0.0069, 0.2463, 0.0179], ["Ta", "4a", 0.2061, 0.2586, 0.6148], ["P", "4a", 0.1078, 0.4658, 0.8152], ["P", "4a", 0.4628, 0.3917, 0.8137], ["S", "4a", 0.2503, 0.0971, 0.3188], ["O", "4a", 0.0242, 0.4351, 0.1765], ["O", "4a", 0.0646, 0.3398, 0.8747], ["O", "4a", 0.0559, 0.1979, 0.4676], ["O", "4a", 0.1796, 0.2073, 0.1891], ["O", "4a", 0.1889, 0.4276, 0.4662], ["O", "4a", 0.1786, 0.3861, 0.7544], ["O", "4a", 0.2391, 0.1082, 0.4679], ["O", "4a", 0.2198, 0.0679, 0.7569], ["O", "4a", 0.3599, 0.122, 0.363], ["O", "4a", 0.3593, 0.2899, 0.7534], ["O", "4a", 0.4443, 0.4489, 0.3622], ["O", "4a", 0.4864, 0.4011, 0.6762]], "relaxed_in": "r²SCAN", "starting_structure": "a calculated one from the Materials Project"}, "values": {"host_band_gap_eV": 5.04, "stable_charges": null, "transition_levels": [{"charges": "+3/0", "above_valence_band_eV": null, "below_conduction_band_eV": null}]}, "ground_state": {"method": "r²SCAN", "program": "our DFT code", "energy_above_hull_meV_per_atom": 40, "magnetic_order": "none"}, "notes_on_the_results": {"notes": ["VASP then ran HSE06 on five of the defect's structures and on the perfect cell, with the atoms held. Those are the states that were stable in r²SCAN or might become so, with any other spin that lay lowest in PBEsol but that neither of the two could hold, and the hybrid hasn't tested any other charge. The valence-band top is the perfect cell's highest level, moved by r²SCAN's step from its k-point to the true top, and the gap of 5.0 eV is HSE06's by our DFT code. These values leave out spin–orbit coupling, which narrows the ground state's gap by 0.06 eV.", "The study in r²SCAN has these doubts. The closed shell at a charge of +1 came out unstable beside a stable open one, from whose structure it wasn't started. So a lower form or spin of it may have been missed, and its energy and levels aren't settled. The hybrid ran only on its structures, so a level beside a charge of +1 isn't settled here either.", "As the Fermi level rises through the gap, the defect's charge seems to go from +3 to 0. (+3/0) isn't settled: at a charge of +1, a further electron may well be held like the one before it, but this method can't show by how much. The charge of 0 may not be stable at all, since the state at a charge of +1 may lie lower. No negative state was found to be stable in the gap (though the crossing (0/−1) lies only 0.18 eV inside the conduction band).", "Counting from the valence-band top, the study from r²SCAN's energies, in the same gap, has (+3/0) at 2.15 eV. Not all of that study's levels are settled.", "At a charge of +3, it has 2 O at 1.70 to 1.95 Å, and 2 O atoms have moved 2.6 to 2.9 Å off their sites. At a charge of 0, with one unpaired electron and 75% of the atoms' spin on one S and one O, it has 5 O at 1.77 to 2.15 Å, and one O atom has moved 1.7 Å off its site.", "At a charge of −1, HSE06 leaves a force of 0.9 eV/Å, net of any in the perfect cell, on an atom of a localised state that misses being stable by 0.18 eV, so that state might gain up to some tenths of an eV by relaxing.", "These further numbers aren't settled. By HSE06's own states, at +3, +2, +1, 0 and −1, (+3/0) lies 2.37 eV above the valence-band top, and (+2/+1) lies 0.03 eV inside the conduction band.", "The remaining notes are on the crystal's structure and ground state.", "The crystal's relaxation moved far from the starting structure."], "on_the_method": {"known_error": "This sort of defect wasn't checked systematically, but donors' levels deeper than 0.1 eV were 0.3 eV from measured ones on average, and anion vacancies' 0.5 eV."}}, "run_times": {"this_property": ["Our DFT code, r²SCAN single point (34 atoms, 24 k-points): 43 s on 4 vCPUs (Intel Xeon).", "Our DFT code, HSE06 single point with band energies (34 atoms, 16 k-points, bands at 1 k-point): 4.8 min on 16 vCPUs (Intel Xeon).", "Our DFT code, r²SCAN single point with band energies (34 atoms, 36 k-points, bands at 4 k-points): 12 s on 16 vCPUs (Intel Xeon).", "Our DFT code, r²SCAN DFPT Γ-point phonons, permittivity and Born charges with their ground state (34 atoms, 24 k-points, further k-points of its own for the field's response): 6.3 min on 16 vCPUs (Intel Xeon).", "pydefect, finite-size charge corrections, 23 runs: 2 to 4 s each on 4 vCPUs, summing to 57 s.", "Its runs, timed or not, include those on the perfect crystal, and the semilocal search for the defect's structures."]}}